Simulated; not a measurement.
{"formula": "ScCo4P2", "space_group": "P4_2/mnm", "property": "orbital make-up of the electronic states", "method": {"name": "r²SCAN, with Löwdin's projections of the states", "program": "our DFT code", "known_error": "In our tests on 61 crystals, our DFT code and VASP agreed within 0.05 eV on a centre and 1 point on a share nine times in ten, but another choice of orbitals often changes a share by 10 to 60% of itself, and typically moves a centre by 0.1 eV, or by 0.3 for an early metal's d and 0.7 for a metal's p."}, "notes": ["Our DFT code projects the states on free atoms' orbitals, made orthogonal by Löwdin's method, and our own script averages over energy, so counts and shares are approximate.", "A shell's centre is the mean energy of the middle 80% of its filled states, over all its element's atoms, and its marks are the means around their 10% and 90% points. Its count includes its share of the bonds, so a formally empty shell has one too.", "Energies are from the Fermi level, and states are counted down to −12 eV, or −17 for Sc 3d and P 3p. A shell may have gaps between its marks, so its centre is a mean and needn't be a level. Weight in a distant band can pull a mark far out, and the centre too.", "Densities of states are of both spins, and are converged to about 5%, except beside narrow peaks and in dips. Those at the Fermi level are averaged over about 0.1 eV, so beside a steep edge they take in its tail.", "The rest of the states lies in shells that aren't named, such as most elements' outer s, or in no orbital, as between the atoms. Most metals' empty p shells aren't projected on, so their neighbours' counts and shares take in part of that weight.", "The d shell of Sc is wide enough to take in part of the neighbours' states, so its weight in the filled states and at the Fermi level can be too high.", "The remaining notes are on the crystal's structure and ground state.", "r²SCAN puts the magnetic metals Cr, Fe and Co too low in energy beside many of their compounds, so one that has been made can seem unstable, most of all where that element is among its competing phases.", "r²SCAN can give a metal moments that are too large, or that the real one lacks, and can choose the wrong order."], "caution": "The crystal's structure or ground state is in some doubt; see the notes after the results.", "structure": {"cell": {"a": 6.864, "c": 3.531}, "sites": [["Sc", "2a", 0, 0, 0], ["Co", "8i", 0.1632, 0.5786, 0], ["P", "4f", 0.2767, 0.2767, 0]], "relaxed_in": "r²SCAN", "starting_structure": "a calculated one, made by putting other elements into a structure from the Materials Project or the Crystallography Open Database and relaxing it with the learned potential PET-OMat"}, "values": {"filled_shells": {"Sc 3d": {"electrons_per_atom": 2.0, "centre_eV": -2.83, "lower_mark_eV": -8.1, "upper_mark_eV": -0.6}, "Co 3d": {"electrons_per_atom": 7.9, "centre_eV": -2.24, "lower_mark_eV": -4.7, "upper_mark_eV": -0.6}, "P 3p": {"electrons_per_atom": 3.8, "centre_eV": -5.32, "lower_mark_eV": -7.2, "upper_mark_eV": -2.2}}, "states_at_the_fermi_level_per_eV_per_atom": 0.43, "mean_states_per_eV_per_atom_in_ranges_from_the_fermi_level": {"−1.5 to 0 eV": 1.17, "−0.3 to 0 eV": 0.49, "0 to 0.3 eV": 0.49, "0 to 1.5 eV": 0.65}, "shares_at_the_fermi_level_percent": {"Co 3d": 73, "P 3p": 11, "Sc 3d": 10, "the rest": 6}, "states_at_the_fermi_level_per_eV_per_atom_of_its_element": {"Sc 3d": 0.31, "Co 3d": 0.55, "P 3p": 0.17}}, "ground_state": {"method": "r²SCAN", "program": "our DFT code", "energy_above_hull_meV_per_atom": 49, "magnetic_order": "antiferromagnetic"}, "notes_on_the_results": {"notes": ["Within 1.5 eV of the Fermi level the density of states, per eV and atom and averaged over about 0.1 eV, is highest (1.55) at −1.05 eV. Within 1.5 eV of the Fermi level it is lowest (0.39) at −0.10 eV.", "The remaining notes are on the crystal's structure and ground state.", "Against the structure on which the magnetic orders were first compared, the lowest one's relaxation strains the crystal by up to 1.8% and shifts atoms by up to 0.05 Å."]}, "run_times": {"this_property": ["Our DFT code, r²SCAN single point with density of states (14 atoms, 250 k-points, 1,900-point k-mesh for the density of states, spin-polarised): 65 s on 16 vCPUs (AMD EPYC)."]}}